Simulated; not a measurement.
{"material": "amorphous La₃₆Ge₉Te₅₅ oxide", "family": "optical oxide films and glasses", "design": {"base": "Te", "second": "La", "second_percent": 36, "third": "Ge", "third_percent": 9, "fourth": null, "fourth_percent": 0}, "nominal_atomic_percent": {"Ge": 3.19, "La": 12.77, "O": 64.54, "Te": 19.5}, "method": "One cell of this glass, which learned potentials quenched from the melt and DFT then relaxed. One cell's values scatter about the glass's. Springs kept the hot anions from pairing. So fast a quench leaves more disorder than a real glass has, and the composition may really crystallise or unmix. VASP then calculated the cells in r²SCAN+rVV10 at one k-point, without spin. A cell counts as relaxed if no force is over 0.15 eV/Å. A learned potential proposes how the ions follow a strain or a field, and directions in which it slides are pinned. That can leave one cell's modulus a fifth too high. The moduli are Voigt's averages, an upper bound. Neighbours are counted within 1.32 times the cation's usual distance to its three nearest anions, and their means are over the cations. The mean bond length averages each kind of bond's median. The formation energy is from the elements' crystals and molecules, whose runs had their own cutoff and k-meshes, with no correction. The electrons' responses are plain r²SCAN's. The spectrum is of independent electrons on a finer mesh, with the empty bands raised by HSE06's shift. Tauc's line is fitted where α is 30,000 to 200,000 per cm, and no gap is given where it ends well below the cells' lowest transitions. The index is at 633 nm, from ε∞ in a finite field, with that spectrum's dispersion.", "check_against_measurements": {"summary": "Against measurements on dense films and bulk glasses of oxides and oxynitrides, this method's mean error, and its root-mean-square error in a change, were: density 1% low and 5% (45 cases); Young's modulus 18% low and 21% (29 cases); index 1% high and 3% (34 cases); dielectric constant κ 3% low and 37% (76 cases); Tauc gap 13% low and 23% (31 cases, and 1 with no value). Over amorphous materials of all sorts, they were 1% high and 2% for 50 bond lengths, and 1% high and 13% for 53 coordination numbers. No formation energy or thermal conductivity was compared.", "properties": {"density": {"bar": "met", "least_change_taken_as_resolved": "12%"}, "Young's modulus": {"bar": "missed, with an error in a change of 21% (23% among films), against a bar of 11% and 64% for predicting no change", "least_change_taken_as_resolved": "26%"}, "refractive index": {"bar": "missed, with an error in a change of 4.1% among films, against a bar of 3.5% and 19% for predicting no change", "least_change_taken_as_resolved": "7%"}, "dielectric constant κ": {"bar": "missed, with an error in a change of 37% (45% among films), against a bar of 15% and 90% for predicting no change", "least_change_taken_as_resolved": "57%"}, "Tauc gap": {"bar": "missed, with an error in a change of 23%, against a bar of 9% and 39% for predicting no change", "least_change_taken_as_resolved": "26%"}, "mean bond length": {"bar": "missed, with an error in a change of 2.7% among films, against a bar of 2% and 22% for predicting no change", "least_change_taken_as_resolved": "4%"}, "mean coordination number": {"bar": "missed, with an error in a change of 13% (15% among films), against a bar of 10% and 69% for predicting no change", "least_change_taken_as_resolved": "17%"}}}, "known_limit": "In the comparison with measurements, five of nine films with much La or Zr had a calculated κ of 1.6 to 1.8 times the measured one, though two of LaLuO₃ had a third too little. So a rise in κ that comes from adding either may not be real.", "atoms_in_the_cell": {"Ge": 3, "La": 14, "O": 67, "Te": 20}, "density_g_per_cm3": 5.618, "youngs_modulus_gpa": 59.043, "mean_coordination": 5.486, "mean_bond_length_angstrom": 2.268, "formation_energy_ev_per_atom": -2.165, "static_dielectric_constant": 18.422, "refractive_index": 2.039, "tauc_gap_ev": 3.953, "bulk_modulus_gpa": 41.312, "shear_modulus_gpa": 23.397, "electronic_dielectric_constant": 3.975, "hse06_gap_between_levels_at_gamma_ev": 3.699, "failures": [], "structure_from_the_learned_potential": {"cubic_cell_side_angstrom": 11.952, "positions_angstrom": {"Ge": [[8.261, 2.763, 7.103], [10.663, 3.561, 8.148], [2.519, 1.643, 4.843]], "La": [[5.589, 4.125, 9.578], [8.564, 0.594, 9.522], [10.806, 1.201, 5.488], [7.068, 5.661, 1.067], [3.549, 7.695, 7.283], [5.222, 11.699, 3.458], [2.001, 3.798, 8.102], [11.916, 7.066, 9.058], [1.657, 10.402, 4.806], [8.066, 6.413, 6.02], [3.483, 1.02, 10.794], [6.944, 1.699, 0.791], [4.82, 1.054, 7.196], [0.666, 1.61, 2.118]], "O": [[2.355, 6.948, 9.127], [5.898, 0.428, 10.878], [10.57, 0.476, 2.727], [8.074, 10.877, 11.146], [10.97, 2.931, 3.728], [3.242, 10.546, 2.65], [9.823, 2.906, 9.634], [0.659, 11.745, 6.854], [9.155, 4.95, 4.55], [3.098, 6.226, 1.273], [6.28, 9.44, 3.639], [6.641, 11.456, 8.303], [8.956, 8.634, 5.354], [11.195, 8.633, 0.813], [1.464, 2.428, 9.93], [9.051, 1.729, 11.739], [11.919, 8.421, 5.238], [11.733, 4.707, 8.984], [7.255, 6.91, 3.452], [3.466, 0.17, 5.13], [3.213, 4.895, 10.547], [3.139, 11.804, 8.479], [9.161, 4.282, 7.347], [11.843, 2.976, 6.991], [10.883, 10.746, 4.916], [2.83, 2.522, 6.323], [0.967, 0.878, 4.465], [11.577, 2.576, 0.111], [4.147, 2.488, 8.926], [6.836, 2.525, 8.042], [5.978, 6.287, 10.879], [7.071, 6.204, 8.351], [0.097, 9.215, 10.077], [2.337, 2.567, 0.415], [0.994, 6.852, 3.301], [1.804, 0.052, 0.569], [4.136, 5.031, 7.472], [8.83, 3.842, 1.913], [8.883, 11.007, 6.764], [4.544, 1.394, 1.674], [6.431, 11.191, 1.343], [0.609, 10.535, 2.602], [1.879, 9.45, 7.437], [8.26, 2.129, 5.455], [2.68, 2.549, 3.374], [5.472, 2.172, 4.943], [3.739, 9.102, 5.119], [10.201, 6.813, 10.802], [5.955, 3.76, 2.134], [6.329, 4.788, 5.721], [5.933, 7.748, 5.847], [0.987, 6.597, 11.299], [9.599, 1.707, 7.57], [10.417, 11.27, 9.571], [5.191, 8.242, 8.921], [4.984, 3.039, 11.694], [3.808, 6.343, 5.135], [9.105, 6.839, 1.458], [7.201, 1.245, 3.094], [7.646, 3.943, 11.269], [6.654, 8.123, 1.092], [1.324, 6.322, 6.713], [10.965, 11.142, 0.334], [10.538, 6.816, 6.898], [3.912, 10.667, 11.771], [0.874, 4.377, 1.773], [6.207, 11.421, 5.688]], "Te": [[1.071, 3.632, 11.374], [10.874, 6.808, 0.611], [11.853, 6.526, 5.504], [7.095, 10.308, 6.884], [6.746, 7.518, 9.651], [10.712, 10.63, 2.225], [4.976, 7.949, 4.237], [10.45, 9.867, 10.857], [7.71, 8.537, 2.576], [2.108, 5.468, 2.715], [4.134, 3.224, 1.491], [4.456, 4.597, 5.642], [6.214, 10.573, 11.525], [2.404, 10.274, 0.971], [10.348, 9.53, 6.239], [1.392, 11.011, 8.413], [10.212, 4.517, 3.074], [9.565, 3.514, 11.458], [7.027, 2.848, 4.084], [2.855, 6.703, 11.025]]}}, "structure_relaxed_by_dft": {"cubic_cell_side_angstrom": 11.959, "positions_angstrom": {"Ge": [[8.277, 2.719, 7.127], [10.698, 3.647, 8.194], [2.518, 1.668, 4.842]], "La": [[5.585, 4.111, 9.607], [8.562, 0.623, 9.582], [10.777, 1.156, 5.504], [7.062, 5.654, 1.075], [3.564, 7.705, 7.31], [5.224, 11.696, 3.463], [2.02, 3.816, 8.117], [0.029, 7.149, 9.071], [1.667, 10.411, 4.765], [8.083, 6.403, 6.013], [3.464, 1.032, 10.805], [6.943, 1.694, 0.812], [4.816, 1.058, 7.206], [0.641, 1.652, 2.13]], "O": [[2.405, 6.883, 9.142], [5.885, 0.427, 10.879], [10.589, 0.467, 2.741], [8.051, 10.922, 11.236], [10.939, 2.921, 3.732], [3.234, 10.561, 2.636], [9.834, 2.94, 9.633], [0.654, 11.669, 6.841], [9.149, 4.944, 4.534], [3.032, 6.305, 1.266], [6.291, 9.435, 3.615], [6.774, 11.479, 8.265], [9.098, 8.5, 5.175], [11.176, 8.64, 0.861], [1.449, 2.481, 9.96], [9.057, 1.762, 11.761], [0.054, 8.397, 5.319], [11.777, 4.775, 9.009], [7.232, 6.906, 3.414], [3.465, 0.191, 5.123], [3.248, 4.907, 10.632], [3.118, 11.814, 8.483], [9.18, 4.249, 7.344], [11.818, 2.953, 7.042], [10.981, 10.698, 4.839], [2.827, 2.542, 6.33], [0.957, 0.901, 4.48], [11.566, 2.619, 0.115], [4.129, 2.485, 8.933], [6.82, 2.559, 8.05], [6.031, 6.278, 10.872], [7.175, 6.259, 8.356], [0.072, 9.278, 10.14], [2.328, 2.576, 0.416], [0.936, 6.83, 3.283], [1.79, 0.069, 0.585], [4.185, 5.018, 7.476], [8.84, 3.833, 1.896], [8.862, 10.981, 6.387], [4.526, 1.406, 1.704], [6.378, 11.213, 1.349], [0.61, 10.549, 2.567], [1.873, 9.417, 7.588], [8.254, 2.142, 5.453], [2.666, 2.586, 3.371], [5.49, 2.165, 4.979], [3.723, 9.102, 5.117], [10.275, 6.876, 10.779], [5.936, 3.753, 2.138], [6.328, 4.803, 5.692], [5.955, 7.807, 5.837], [1.024, 6.672, 11.308], [9.524, 1.566, 7.579], [10.33, 11.216, 9.562], [5.205, 8.181, 8.937], [4.983, 3.007, 11.713], [3.848, 6.365, 5.166], [9.097, 6.835, 1.383], [7.193, 1.256, 3.115], [7.643, 3.922, 11.275], [6.63, 8.139, 1.077], [1.357, 6.269, 6.731], [10.921, 11.147, 0.347], [10.579, 6.81, 6.936], [3.887, 10.693, 11.777], [0.906, 4.372, 1.781], [6.082, 11.312, 5.731]], "Te": [[1.067, 3.667, 11.412], [10.889, 6.823, 0.593], [11.879, 6.503, 5.551], [7.14, 10.304, 6.855], [6.782, 7.524, 9.668], [10.714, 10.634, 2.237], [4.978, 7.97, 4.243], [10.409, 9.87, 10.897], [7.709, 8.522, 2.547], [2.107, 5.499, 2.717], [4.117, 3.222, 1.491], [4.464, 4.62, 5.639], [6.194, 10.588, 11.545], [2.383, 10.299, 0.964], [10.357, 9.493, 6.128], [1.373, 11.028, 8.443], [10.205, 4.507, 3.072], [9.565, 3.535, 11.47], [7.019, 2.854, 4.106], [2.886, 6.721, 11.057]]}}, "run_times": ["melt and quench on the learned potential PET-MAD-S 1.6 (with VASP's single points, to correct its pressure), 6 runs (96 to 104 atoms): 5,228 to 7,738 s each on 4 vCPUs (AMD EPYC, Intel Xeon).", "r²SCAN+rVV10 relaxation in VASP, 6 runs (96 to 104 atoms): 769 to 8,176 s each on 16 vCPUs (AMD EPYC, Intel Xeon).", "r²SCAN response to a field in VASP, 4 runs (96 to 104 atoms): 1,338 to 3,126 s each on 16 vCPUs (AMD EPYC, Intel Xeon).", "r²SCAN+rVV10 force constants in VASP, 4 runs (96 to 104 atoms): 1,752 to 3,993 s each on 16 vCPUs (AMD EPYC, Intel Xeon).", "r²SCAN+rVV10 elastic constants in VASP, 6 runs (96 to 104 atoms): 3,212 to 6,155 s each on 16 vCPUs (AMD EPYC, Intel Xeon).", "HSE06 levels in VASP, 4 runs (96 to 104 atoms): 310 to 587 s each on 16 vCPUs (AMD EPYC, Intel Xeon).", "r²SCAN optical spectrum in VASP, 4 runs (96 to 104 atoms): 935 to 1,657 s each on 16 vCPUs (AMD EPYC, Intel Xeon)."]}